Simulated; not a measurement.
{"title": "On α-AlF₃(01-12) at its fivefold site, one Al atom takes 2 PMe₃", "sort": "ligand addition", "process": "A model of a step in thermal atomic layer etching. Materials and reagents are varied systematically, so this pair needn't be a known or workable etch.", "surface": "α-AlF₃(01-12) at its fivefold site. The reacting atom is one of the top Al atoms, chosen for its low coordination. It starts with 5 F as neighbours, of which no F is terminal.", "notation": "Each energy is that of its equation's right side less the left, so it's negative where energy is released. What isn't in square brackets is a gas. PMe₃ is trimethylphosphine.", "series": [{"series": "On fluorides and fluorinated surfaces, a metal atom takes 2 PMe₃", "what_changes": "the surface", "here": "α-AlF₃(01-12) at its fivefold site"}, {"series": "On surfaces of AlF₃, a metal atom takes 2 PMe₃", "what_changes": "the face or the site", "here": "α-AlF₃(01-12) at its fivefold site"}, {"series": "On the fivefold site of the (01-12) face of a trifluoride of corner-sharing octahedra, a metal atom takes 2 PMe₃", "what_changes": "the compound", "here": "AlF₃"}, {"series": "On α-AlF₃(01-12) at its fivefold site, one Al atom takes 2 of a neutral base", "what_changes": "the ligand", "here": "PMe₃"}, {"series": "On α-AlF₃(01-12) at its fivefold site, one Al atom takes one PMe₃ after another", "what_changes": "their number", "here": 2}], "method": {"slab": "The slab was cut from the crystal, at r²SCAN+rVV10's lattice, as a stoichiometric and nonpolar one whose ending the learned potential PET-MAD chose. Both its sides were relaxed in r²SCAN+rVV10 before its lowest atoms were held. For this record DFT relaxed all but the 56 held atoms of the slab's 192 (Al₄₈F₁₄₄), in a periodic cell of 13.87 by 13.87 Å at 88° (1.92 nm²) that is 30 Å high.", "dft": "Plane-wave PAW DFT in our DFT code, with a cutoff of 570 eV (around which the plane waves fade out), the Γ point alone, Gaussian smearing of 0.02 eV and a dipole correction. Each gas is one molecule in a box, at the same cutoff. Structures were converged on r²SCAN+rVV10's own forces, to 0.03 eV/Å unless a doubt says otherwise, by our optimiser, in which a learned potential only chooses the next point. Each energy is then a single point with a search for lower electronic states, magnetic ones included. The values in HSE06-D3(BJ), rev-vdW-DF2, RPBE and ωB97M-V are such single points on r²SCAN+rVV10's structures, and not those methods' own minima or saddles. RPBE has no dispersion term, so can put a state that dispersion binds, as it does a large adsorbed molecule, far too high.", "search": "Each changed surface was searched with the potential PET-MAD-S 1.6, learned from r²SCAN without spin, with D3(BJ) added, in 144 to 576 relaxations from random starts, short hot dynamics, ligands placed anew and hops of anions. Only forms in which every ligand is whole and bonded to the reacting atom, and no other metal atom has moved by over 1.6 Å, were counted. Those counts include a deeper search, from new starts and with more moves of anions, for the surface without its Al atom and 3 F. The vacancy was also searched without the limit on moves. More starts were then made from these states' forms and their relatives' (with other ligands, or more or fewer, on this slab or a like one), and most were first relaxed and ranked with a second learned potential. Such a start led DFT to the given form of [the surface without its Al atom and 3 F, with its other metal atoms free to change sites]. This record's counts and times leave out that ranking, and the starts that weren't kept. Molecules' shapes and spins were searched with the learned potential OrbMol-v2. DFT relaxed the lowest one or few of each, and its own lowest is given. A lower form may exist.", "crystal": "The bulk crystal is AlF₃ in the space group R-3c, relaxed in r²SCAN+rVV10, with a 5×5×5 mesh of k-points."}, "known_errors": ["This sort of step hasn't been checked against measurements on surfaces.", "A search with twice the effort and another seed led DFT to a form of one of the changed surfaces over 0.1 eV lower in 11 of 46 repeated cases (by up to 1.33 eV). Those repeats were made without any deeper search. On halides, slabs with 1.5 to 2.1 times the atoms changed 12 cases' energies by 0.076 eV on average (2.1% of their mean size), and by at most 0.22. VASP, on the same structures and where it found the same total moments, changed 26 cases' energies by 0.035 eV on average (1.3% of their mean size), and by at most 0.18. A finer k-mesh changed 24 cases' energies by 0.007 eV on average (0.2% of their mean size), and by at most 0.08.", "With two or more ligands on the atom, one search alone can miss a far lower form. ", "Molecules and crystals passed our check of the changes between like cases, against measured or tabulated enthalpies, which include the vibrations that these energies lack. r²SCAN+rVV10's mean errors, with their shares of the enthalpies' mean size, were 0.17 eV (5%) for 19 sublimations of halides, 0.10 eV (9%) for 13 gaseous dimers and adducts, 0.31 eV (33%) for 9 gas reactions that each exchange two to four F for Cl (half of it from InF₃ alone) and 0.33 eV (35%) for 4 reactions that form gaseous acetylacetonates. In the first two groups its values mostly lie above the enthalpies. On r²SCAN+rVV10's structures the four shares were 4, 8, 50 and 52% in HSE06-D3(BJ); 11, 10, 39 and 46% in rev-vdW-DF2; 43, 42, 41 and 53% in RPBE; 4, 5, 35 and 24% in ωB97M-V.", "Energies are electronic ones, extrapolated to no smearing, with no zero-point, thermal or entropy terms and no spin–orbit coupling. They hold for this slab and coverage, and the slab's size wasn't varied for this case.", "These are differences between minima. No barrier was calculated, nor any decomposition of the ligands, and each gas is the one written molecule, though some would condense or form larger ones."], "values": [{"quantity": "energy for the atom to leave as its plain halide", "definition": "[the starting surface] → [the surface without its Al atom and 3 F] + AlF₃", "eV": {"r²SCAN+rVV10": 5.7, "HSE06-D3(BJ)": 5.23, "rev-vdW-DF2": 4.76, "RPBE": 3.24, "ωB97M-V": 5.46}, "agreement": "The 4 methods with dispersion agree on the sign, and span 0.94 eV, or 16% of r²SCAN+rVV10's value. RPBE, without dispersion, has the same sign as r²SCAN+rVV10."}, {"quantity": "energy of the whole removal from this site", "definition": "[the starting surface] + 2 PMe₃ → [the surface without its Al atom and 3 F] + AlF₃(PMe₃)₂", "eV": {"r²SCAN+rVV10": 3.36, "HSE06-D3(BJ)": 2.93, "rev-vdW-DF2": 2.69, "RPBE": 1.63, "ωB97M-V": 3.35}, "agreement": "The 4 methods with dispersion agree on the sign, and span 0.67 eV, or 20% of r²SCAN+rVV10's value. RPBE, without dispersion, has the same sign as r²SCAN+rVV10."}, {"quantity": "energy of the vacancy's healing", "definition": "[the surface without its Al atom and 3 F] → [the surface without its Al atom and 3 F, with its other metal atoms free to change sites]", "eV": {"r²SCAN+rVV10": -0.71, "HSE06-D3(BJ)": -0.54, "rev-vdW-DF2": -0.72, "RPBE": -0.78, "ωB97M-V": -0.74}, "agreement": "The 4 methods with dispersion agree on the sign, and span 0.20 eV, or 28% of r²SCAN+rVV10's value. RPBE, without dispersion, has the same sign as r²SCAN+rVV10."}, {"quantity": "energy of the whole removal from the bulk crystal", "definition": "[one Al atom's share of the bulk crystal] + 2 PMe₃ → AlF₃(PMe₃)₂", "eV": {"r²SCAN+rVV10": 1.1, "HSE06-D3(BJ)": 0.84, "rev-vdW-DF2": 0.77, "RPBE": 0.21, "ωB97M-V": 1.14}, "agreement": "The 4 methods with dispersion agree on the sign, and span 0.37 eV, or 34% of r²SCAN+rVV10's value. RPBE, without dispersion, has the same sign as r²SCAN+rVV10."}], "notes": ["In 144 relaxations, from the site as it was prepared, the potential found no minimum for the Al atom with 2 PMe₃ on it, or for a state on the way to it. Most often a ligand was no longer bonded to the reacting atom. So the values that need it aren't given.", "The energies of leaving and removal are to the vacancy at the atom's own site. Adding the energy of healing gives them once its neighbours have moved."], "states": {"about": "All of these are r²SCAN+rVV10's, unless a key names another method. An atom's number is its place in the cell, and a bonded neighbour is any atom within about 1.3 times the sum of the covalent radii. A slab's gap and edges are those of the whole thin slab at its k-points, surface states and underside included, so they aren't the material's own. Where a molecule has no bound empty level, its LUMO is a state of its box. The dipole is the whole cell's, and is positive where its positive end is on top. Numbers differ from state to state. Positions are those of the reacting atom, its ligands and their bonded neighbours, or of the atoms around a vacancy, with the vacuum along +z.", "each": [{"state": "the starting surface", "formula": "Al₄₈F₁₄₄", "bonded_neighbours_Å": {"Al16": "F102 1.73, F103 1.75, F101 1.76, F100 1.76, F104 1.76"}, "bonds_that_tie_it_to_the_surface_Å": {"Al16": [1.73, 1.75, 1.76, 1.76, 1.76]}, "bader_charges_e": {"Al16": 2.66}, "gap_eV": {"r²SCAN+rVV10": 6.76, "HSE06-D3(BJ)": 8.2}, "band_edges_from_the_vacuum_eV": {"r²SCAN+rVV10": {"highest_filled": -10.18, "lowest_empty": -3.42}, "HSE06-D3(BJ)": {"highest_filled": -11.37, "lowest_empty": -3.17}}, "dipole_e_Å": 0.0, "positions_Å": "Al16 10.92 3.88 14.53; F100 12.66 4.09 14.42; F101 10.80 5.52 15.13; F102 10.51 4.20 12.88; F103 9.29 3.56 15.10; F104 11.20 2.14 14.41"}, {"state": "the surface with 1 PMe₃ on its Al atom", "formula": "Al₄₈PC₃H₉F₁₄₄", "bonded_neighbours_Å": {"Al16": "F103 1.80, F101 1.81, F100 1.81, F104 1.81, F102 1.87, P193 2.50"}, "bonds_that_tie_it_to_the_surface_Å": {"Al16": [1.8, 1.81, 1.81, 1.81, 1.87]}, "ligands'_bonds_to_metal_atoms_Å": ["PMe₃: P193–Al16 2.50"], "rise_from_its_starting_place_Å": 0.29, "bader_charges_e": {"Al16": 2.61, "P193": 1.54, "sum over the ligands": 0.14}, "gap_eV": {"r²SCAN+rVV10": 5.16, "HSE06-D3(BJ)": 6.0}, "dipole_e_Å": 0.95}, {"state": "PMe₃", "formula": "PC₃H₉", "bader_charges_e": {"P1": 1.6}}, {"state": "the surface without its Al atom and 3 F", "formula": "Al₄₇F₁₄₁", "other_starts_relaxed_by_dft_lie_higher_by_eV": [0.11, 0.18, 0.31], "bonded_neighbours_Å": {"F100": "Al14 1.70", "F101": "Al17 1.64", "Al35": "F176 1.64, F146 1.74, F91 1.78, F103 1.85, F141 1.87", "Al15": "F174 1.64, F98 1.77, F97 1.80, F99 1.82, F137 1.84", "Al17": "F101 1.64, F60 1.76, F114 1.81, F64 1.83, F102 1.83", "Al44": "F179 1.64, F171 1.72, F166 1.77, F167 1.85, F172 1.88", "F99": "Al43 1.78, Al15 1.82", "Al43": "F170 1.73, F168 1.75, F172 1.76, F169 1.77, F99 1.78"}, "gap_eV": {"r²SCAN+rVV10": 6.02, "HSE06-D3(BJ)": 7.42}, "dipole_e_Å": 0.46, "positions_Å": "Al15 11.12 7.30 14.75; Al17 10.87 0.34 14.80; Al35 7.53 3.87 14.70; Al43 14.56 7.33 14.50; Al44 14.53 3.80 14.86; F99 12.89 7.02 15.03; F100 10.51 4.28 12.85; F101 11.01 1.89 15.33"}, {"state": "AlF₃(PMe₃)₂", "formula": "AlP₂C₆H₁₈F₃", "bonded_neighbours_Å": {"Al1": "F4 1.70, F2 1.70, F3 1.70, P18 2.50, P5 2.50"}, "bader_charges_e": {"Al1": 2.56, "F2": -0.9, "F3": -0.9, "F4": -0.9, "P5": 1.63, "P18": 1.63}, "homo_lumo_gap_eV": {"r²SCAN+rVV10": 5.67, "HSE06-D3(BJ)": 6.0}, "positions_Å": "Al1 9.02 11.01 8.83; F2 8.91 10.65 7.18; F3 7.63 11.41 9.71; F4 10.53 10.97 9.60; P5 9.35 13.42 8.27; C6 9.51 14.52 9.71; C7 10.83 13.79 7.28; C8 7.99 14.16 7.31; H9 10.37 14.20 10.31; H10 8.62 14.43 10.33; H11 9.64 15.57 9.42; H12 10.92 14.85 7.06; H13 11.71 13.45 7.82; H14 10.78 13.23 6.34; H15 7.88 13.60 6.38; H16 8.17 15.21 7.09; H17 7.07 14.06 7.88; P18 8.68 8.60 9.38; C19 8.72 8.22 11.16; C20 7.09 7.91 8.82; C21 9.92 7.48 8.67; H22 7.94 8.79 11.66; H23 8.57 7.16 11.36; H24 9.68 8.53 11.57; H25 7.02 8.02 7.74; H26 6.28 8.49 9.27; H27 6.99 6.86 9.09; H28 9.73 6.43 8.94; H29 9.91 7.58 7.59; H30 10.91 7.77 9.03"}, {"state": "AlF₃", "formula": "AlF₃", "bonded_neighbours_Å": {"Al1": "F4 1.63, F3 1.63, F2 1.63"}, "bader_charges_e": {"Al1": 2.6, "F4": -0.87}}, {"state": "the surface without its Al atom and 3 F, with its other metal atoms free to change sites", "formula": "Al₄₇F₁₄₁", "other_starts_relaxed_by_dft_lie_higher_by_eV": [0.34, 0.46, 0.76, 0.89], "bonded_neighbours_Å": {"Al44": "F101 1.77, F100 1.78, F99 1.81, F91 1.90, F102 1.93, F142 1.97", "F102": "Al17 1.89, Al44 1.93", "F99": "Al44 1.81, Al15 1.90", "F100": "Al44 1.78, Al14 1.80", "F101": "Al44 1.77, Al35 1.84", "Al35": "F177 1.63, F175 1.81, F104 1.82, F178 1.83, F101 1.84", "Al16": "F136 1.76, F149 1.78, F105 1.80, F178 1.82, F104 1.82, F103 1.83", "Al33": "F171 1.63, F148 1.77, F147 1.80, F172 1.81, F166 1.89"}, "gap_eV": {"r²SCAN+rVV10": 6.68, "HSE06-D3(BJ)": 8.1}, "dipole_e_Å": 0.27}]}, "run_times": ["r²SCAN+rVV10 relaxation in our DFT code, with the learned potential PET-MAD choosing the steps, 11 runs (188 to 205 atoms): 57 to 260 s each on 16 vCPUs (AMD EPYC, AMD EPYC 9755, Intel Xeon, Intel Xeon 6975P-C).", "r²SCAN+rVV10 single point in our DFT code, with a search for lower electronic states, 11 runs (188 to 205 atoms): 75 to 232 s each on 16 vCPUs (AMD EPYC, AMD EPYC 9755, Intel Xeon 6975P-C).", "search for low forms with the learned potential PET-MAD and D3(BJ), 4 runs (188 to 205 atoms): 2,564 to 7,490 s each on 16 vCPUs (AMD EPYC).", "search for low forms with the learned potential PET-MAD and D3(BJ), 3 runs (188 to 192 atoms): 2,976 to 3,801 s each on 32 vCPUs (AMD EPYC).", "rev-vdW-DF2 single point in our DFT code, with a search for lower electronic states, 4 runs (188 to 205 atoms): 57 to 162 s each on 16 vCPUs (AMD EPYC, AMD EPYC 9755).", "RPBE single point in our DFT code, with a search for lower electronic states, 4 runs (188 to 205 atoms): 40 to 109 s each on 16 vCPUs (AMD EPYC, AMD EPYC 9755).", "HSE06-D3(BJ) single point in our DFT code, with a search for lower electronic states, 2 runs (188 to 192 atoms): 16 to 24 s each on one H200.", "ωB97M-V single point in our DFT code, with a search for lower electronic states, 2 runs (188 to 192 atoms): 45 to 52 s each on one H200.", "HSE06-D3(BJ) single point in our DFT code, with a search for lower electronic states (205 atoms): 1,205 s on 16 vCPUs (Intel Xeon).", "a run of our DFT code that needed more memory (205 atoms): 749 s on 16 vCPUs (AMD EPYC).", "ωB97M-V single point in our DFT code, with a search for lower electronic states (205 atoms): 1,126 s on 32 vCPUs (Intel Xeon).", "search for a molecule's low forms with the learned potential OrbMol-v2, 3 runs (4 to 30 atoms): 17 to 91 s each on 8 vCPUs (AMD EPYC).", "r²SCAN+rVV10 relaxation of a molecule in our DFT code, with the learned potential OrbMol-v2 choosing the steps, 3 runs (4 to 30 atoms): 13 to 74 s each on 16 vCPUs (AMD EPYC).", "r²SCAN+rVV10 single point of a molecule in our DFT code, with a search for lower electronic states, 2 runs (4 to 13 atoms): 29 to 38 s each on 8 vCPUs (AMD EPYC).", "rev-vdW-DF2 single point of a molecule in our DFT code, with a search for lower electronic states, 2 runs (4 to 13 atoms): 18 to 22 s each on 8 vCPUs (AMD EPYC).", "RPBE single point of a molecule in our DFT code, with a search for lower electronic states, 2 runs (4 to 13 atoms): 10 to 13 s each on 8 vCPUs (AMD EPYC).", "HSE06-D3(BJ) single point of a molecule in our DFT code, with a search for lower electronic states, 2 runs (4 to 13 atoms): 20 to 32 s each on 8 vCPUs (AMD EPYC).", "ωB97M-V single point of a molecule in our DFT code, with a search for lower electronic states, 2 runs (4 to 13 atoms): 63 to 83 s each on 8 vCPUs (AMD EPYC).", "r²SCAN+rVV10 single point of a molecule in our DFT code, with a search for lower electronic states (30 atoms): 71 s on 16 vCPUs (AMD EPYC).", "rev-vdW-DF2 single point of a molecule in our DFT code, with a search for lower electronic states (30 atoms): 56 s on 16 vCPUs (AMD EPYC).", "RPBE single point of a molecule in our DFT code, with a search for lower electronic states (30 atoms): 19 s on 16 vCPUs (AMD EPYC).", "HSE06-D3(BJ) single point of a molecule in our DFT code, with a search for lower electronic states (30 atoms): 12 s on one H200.", "ωB97M-V single point of a molecule in our DFT code, with a search for lower electronic states (30 atoms): 34 s on one H200.", "HSE06-D3(BJ) single point in our DFT code, with a search for lower electronic states (188 atoms): 29 s on one H100.", "ωB97M-V single point in our DFT code, with a search for lower electronic states (188 atoms): 46 s on one H100.", "r²SCAN+rVV10 single point of the bulk crystal in our DFT code, with a search for lower electronic states (8 atoms): 4 s on 16 vCPUs (AMD EPYC).", "rev-vdW-DF2 single point of the bulk crystal in our DFT code, with a search for lower electronic states (8 atoms): 4 s on 16 vCPUs (AMD EPYC).", "RPBE single point of the bulk crystal in our DFT code, with a search for lower electronic states (8 atoms): 3 s on 16 vCPUs (AMD EPYC).", "HSE06-D3(BJ) single point of the bulk crystal in our DFT code, with a search for lower electronic states (8 atoms): 42 s on 16 vCPUs (AMD EPYC).", "ωB97M-V single point of the bulk crystal in our DFT code, with a search for lower electronic states (8 atoms): 23 s on one H200."]}